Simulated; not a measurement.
{"formula": "BiSnSbO6", "space_group": "P-31c", "property": "refractive index and optical absorption", "method": {"name": "r²SCAN with spin–orbit coupling, by independent particles, with the shift that would give HSE06's gap without the coupling, and without excitons, local fields or phonons", "program": "dft", "known_error": "In our tests it missed 15 measured gaps of compounds of Tl, Pb or Bi by 0.4 eV on average, mostly too low, and eight refractive indices were 4% too high."}, "notes": ["Each transition is smeared by 0.1 eV, which limits how well an onset is placed.", "The remaining notes are on the crystal's structure and ground state.", "With spin–orbit coupling a gap in r²SCAN is usually too narrow, so it needn't be nearer the real one than the gap without."], "structure": {"cell": {"a": 5.359, "c": 9.925}, "sites": [["Bi", "2b", 0, 0, 0], ["Sn", "2c", "1/3", "2/3", 0.25], ["Sb", "2d", "2/3", "1/3", 0.25], ["O", "12i", 0.0104, 0.3699, 0.6395]], "relaxed_in": "r²SCAN", "starting_structure": "a calculated one from the Alexandria database"}, "values": {"refractive_index_at_long_wavelengths": 2.14, "electronic_permittivity": 4.6, "refractive_index_at_589_nm": 2.23, "birefringence_at_long_wavelengths": 0.014, "birefringence_at_589_nm": 0.005, "abbe_number": 17, "onset_of_direct_absorption_at_1_per_μm_eV": 3.48, "onset_above_band_gap_eV": 0.41, "onset_of_direct_absorption_at_10_per_μm_eV": 3.84, "direct_absorption_at_589_nm_per_μm": 0, "efficiency_of_an_ideal_solar_cell_0.5_μm_thick_by_direct_absorption_percent": 1.2}, "ground_state": {"method": "r²SCAN", "program": "dft", "energy_above_hull_meV_per_atom": 29, "magnetic_order": "none"}, "notes_on_the_results": {"notes": ["Every transition is moved up by 0.70 eV, which without the coupling would make the least direct gap 3.86 eV, as in HSE06. The coupling narrows r²SCAN's least direct gap by 0.39 eV, to 2.77 eV, which the shift makes 3.48 eV. It narrows r²SCAN's band gap by 0.38 eV, and the same change turns the 3.44 eV in HSE06 into 3.06 eV.", "All polarisations reach 1 per μm together, at 3.48 eV.", "Up to 10 eV, the mean ε₂, smoothed, has a peak of 5.1 at 5.7 eV.", "Sunlight (AM1.5G) offers 1.5 mA/cm² above the band gap of 3.06 eV, of which a film 500 nm thick on a mirror, with no reflection at its front, absorbs 0.5 by direct transitions. With only the radiative loss of a perfect absorber with that gap, a film's efficiency would be 1.2%. With so indirect a gap a real film also absorbs with a phonon's help, as silicon does, and could be far more efficient.", "Without the coupling, by the same functional and shift, absorption would reach 1 per μm at 3.90 eV, which is 0.46 eV above its band gap of 3.44 eV; the spread between polarisations would be 0.41 eV; the index at 589 nm would be 2.16; the Abbe number would be 22.7; a film's efficiency would be 0.1%.", "The remaining notes are on the crystal's structure and ground state.", "Without spin–orbit coupling, a wide gap in r²SCAN of an oxide of Bi is typically within about 10% of the measured edge of absorption."]}, "run_times": {"this_property": ["r²SCAN single point (18 atoms, 48 k-points): 13 s on 4 vCPUs (AMD EPYC).", "HSE06 single point with band energies (18 atoms, 48 k-points, bands at 1 k-point): 30 s on 16 vCPUs (AMD EPYC).", "r²SCAN+SOC single point with band energies (18 atoms, 48 k-points, with a search for the band edges over many further k-points): 15 s on 16 vCPUs (AMD EPYC).", "r²SCAN+SOC single point with independent-particle optics (18 atoms, 75 k-points, 4,800-point k-mesh for the optics, 108 empty bands): 37 min on 32 vCPUs (AMD EPYC).", "r²SCAN single point with independent-particle optics (18 atoms, 75 k-points, 4,800-point k-mesh for the optics, 54 empty bands): 2.8 min on 16 vCPUs (AMD EPYC).", "r²SCAN single point with independent-particle optics (18 atoms, 75 k-points, 54 empty bands): 4.2 min on 4 vCPUs (AMD EPYC).", "Together these used 21 vCPU-hours."]}}